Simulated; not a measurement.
{"material": "ZrO2 with Eu on 6.25% of the cation sites and compensating vacancies on 1.56% of the O sites, stress-free", "wanted": "its permittivity, stiffness and piezoelectric constants", "series": ["ZrO2 with 2 X on cation sites and 1 anion vacancy, in a cell of 32 formula units, stress-free: the element X changes", "Fluorite oxides with 2 Eu on cation sites and 1 anion vacancy, in a cell of 32 formula units, stress-free: the host changes", "ZrO2 with 2n Eu on cation sites and n anion vacancies, in a cell of 32 formula units, stress-free: the number n changes"], "method": "Plane-wave PAW DFT in our DFT code, at 0 K, in a neutral periodic cell of 32 formula units, Zr30Eu2O63, with a smooth cutoff centred at 570 eV (510 in HSE06). Structures were searched with the learned potential PET-MAD, and relaxed on the forces of r²SCAN+rVV10. The cations are in one fixed quasi-random arrangement. Vacancies and guest anions are on the lowest sites that a search of each stress-free phase found. The search for the tetragonal phase leans against forms in which Hf and Zr lose their eighth bond, so such a form can lie lower. The cell's edges are relaxed and its angles held, but for the monoclinic one. The 4f shell of Eu is held in the core. Values in r²SCAN, PBEsol, LDA and HSE06 are each relaxed again in that functional, on its own lattice. Gaps are between the last filled and the first empty level on four k-points that include Γ, after a search for lower electronic states. Optical permittivities and Born charges are by perturbation theory, on k-points that our DFT code refines. The ions' harmonic response, the stiffness and the Berry phases are by finite differences on the k-point (¼, ¼, ¼), and in HSE06 on those four points.", "definitions": "Permittivities are relative and at fixed strain, stiffnesses are at fixed field, and piezoelectric constants are the proper ones. All are those of one domain, with no part from moving walls, hopping defects or a change of phase. Axes 1, 2 and 3 are x, y and z, which lie along or near each cell's a, b and c. In the polar phase a is the long axis, and c points along the polarisation as counted from the fluorite structure. The tetragonal phase has a cell like the fluorite's, and its fourfold axis is that of its largest shift, which is usually a. d33f is along c, with the plane across it clamped. A mean is a third of the trace. The effective polar frequency is that at which one vibration with all the Born charges' strength would give the ions' part of the permittivity. The shifts are means along axis 3, for a field or a strain along it, and linearity is tested only there. Coordinations are Hoppe's effective ones.", "known_errors": ["Mean errors of r²SCAN+rVV10 against measurements at room temperature, with marks that were set beforehand: monoclinic and polar fluorites' static permittivity, 17% on 4 values (mark 25%); bulk yttria-stabilised zirconia's static permittivity, 21% on 4 values (mark 20%) and 44% on 1 change with doping, which misses; doped tetragonal and cubic films' static permittivity, 41% on 6 values (mark 25%), which misses; yttria-stabilised zirconia's optical permittivity, 9% on 1 value (mark 10%).", "For HfO2 and its alloys alone, the sizes were off by these amounts: static permittivity −31 to +145% (8 values).", "For ZrO2 and its alloys alone, the sizes were off by these amounts: static permittivity −11 to +27% (6 values); optical permittivity +9% (1 value).", "Laboratories differ by up to about half on these permittivities. Stiffnesses, piezoelectric constants, strained films and uncompensated vacancies weren't checked against measurements.", "Against denser k-meshes, in one or two doped cells, the semilocal permittivities, stiffnesses and e33 moved by 0.2% at most, and the shears' e by under 2%, but the one k-point splits tetragonal HfO2's two equal principal values by up to 6%.", "In 16 polar cells VASP, along our DFT code's patterns of shifts, differed on average by 2.9% in the ions' part of ε33, 3.7% in e33 and 0.6% in C33.", "In 3 doped hafnias, the standard deviation between two or three quasi-random arrangements was 0 to 2% in the monoclinic phase's mean static permittivity, 1 to 5% in the polar one's, 18 to 39% in the tetragonal one's and 7 to 43% in e33.", "In 5 doped zirconias, the standard deviation between two or three quasi-random arrangements was 0 to 1% in the monoclinic phase's mean static permittivity, 1 to 10% in the polar one's, 2 to 7% in the tetragonal one's and 3 to 32% in e33."], "phases": {"polar orthorhombic (Pca2₁)": {"mean_static_permittivity": {"r²SCAN+rVV10": 27.2, "r²SCAN": 27.6, "PBEsol": 28.1, "LDA": 29.4, "HSE06": 26.5}, "static_permittivity_11_22_33": {"r²SCAN+rVV10": [21.3, 27.2, 32.9], "r²SCAN": [21.8, 28.3, 32.8], "PBEsol": [22.6, 29.0, 32.8], "LDA": [21.4, 27.6, 39.3], "HSE06": [21.0, 27.1, 31.5]}, "mean_optical_permittivity": {"r²SCAN+rVV10": 4.98, "r²SCAN": 4.96, "PBEsol": 5.43, "LDA": 5.41, "HSE06": 4.62}, "e33_C_per_m2": {"r²SCAN+rVV10": -1.2, "r²SCAN": -0.99, "PBEsol": -1.11, "LDA": -1.14, "HSE06": -0.83}, "e31_C_per_m2": {"r²SCAN+rVV10": -0.61, "r²SCAN": -1.0, "PBEsol": -0.59, "LDA": 1.05, "HSE06": -1.04}, "e32_C_per_m2": {"r²SCAN+rVV10": -1.68, "r²SCAN": -1.61, "PBEsol": -1.51, "LDA": -1.54, "HSE06": -1.45}, "e15_C_per_m2": {"r²SCAN+rVV10": -0.02, "r²SCAN": -0.08, "PBEsol": -0.04, "LDA": 0.12, "HSE06": -0.09}, "e24_C_per_m2": {"r²SCAN+rVV10": 0.86, "r²SCAN": 0.85, "PBEsol": 0.89, "LDA": 1.0, "HSE06": 0.78}, "d33_pm_per_V": {"r²SCAN+rVV10": -2.0, "r²SCAN": -1.1, "PBEsol": -1.9, "LDA": -3.3, "HSE06": -0.7}, "d31_pm_per_V": {"r²SCAN+rVV10": 0.6, "r²SCAN": -1.2, "PBEsol": 0.5, "LDA": 7.0, "HSE06": -1.7}, "d32_pm_per_V": {"r²SCAN+rVV10": -4.1, "r²SCAN": -3.6, "PBEsol": -3.7, "LDA": -5.9, "HSE06": -3.0}, "d15_pm_per_V": {"r²SCAN+rVV10": -0.2, "r²SCAN": -1.1, "PBEsol": -0.4, "LDA": 1.6, "HSE06": -1.3}, "d24_pm_per_V": {"r²SCAN+rVV10": 11.7, "r²SCAN": 11.7, "PBEsol": 12.9, "LDA": 14.3, "HSE06": 10.2}, "d33f_pm_per_V": {"r²SCAN+rVV10": -3.21, "r²SCAN": -2.64, "PBEsol": -3.08, "LDA": -3.03, "HSE06": -2.12}, "C11_C22_C33_GPa": {"r²SCAN+rVV10": [350, 378, 382], "r²SCAN": [335, 376, 382], "PBEsol": [341, 366, 369], "LDA": [349, 389, 389], "HSE06": [333, 390, 395]}, "C23_C13_C12_GPa": {"r²SCAN+rVV10": [133, 117, 147], "r²SCAN": [132, 109, 136], "PBEsol": [131, 117, 144], "LDA": [143, 132, 164], "HSE06": [135, 105, 134]}, "C44_C55_C66_GPa": {"r²SCAN+rVV10": [74, 75, 109], "r²SCAN": [73, 71, 105], "PBEsol": [70, 72, 105], "LDA": [71, 75, 111], "HSE06": [76, 70, 106]}, "Hill_bulk_and_shear_moduli_GPa": {"r²SCAN+rVV10": [211, 97], "r²SCAN": [205, 95], "PBEsol": [206, 92], "LDA": [222, 94], "HSE06": [206, 97]}, "gap_eV": {"r²SCAN+rVV10": 3.98, "r²SCAN": 4.02, "PBEsol": 3.52, "LDA": 3.55, "HSE06": 5.15}, "lattice_constants_A": {"r²SCAN+rVV10": [5.278, 5.09, 5.127], "r²SCAN": [5.294, 5.101, 5.14], "PBEsol": [5.263, 5.078, 5.114], "LDA": [5.216, 5.045, 5.075], "HSE06": [5.276, 5.087, 5.125]}, "what_explains_them_in_r²SCAN+rVV10": {"volume_per_cation_site_A3": 34.43, "density_g_per_cm3": 6.101, "by_element": {"Eu": {"coordination": 6.9, "bond_A": 2.335, "bader_charge_e": 2.22, "mean_born_charge_e": 4.08, "shift_against_O_pm_per_MV_per_cm": 1.51, "shift_against_O_pm_per_percent_of_strain": -1.56}, "Zr": {"coordination": 6.6, "bond_A": 2.143, "bader_charge_e": 2.69, "mean_born_charge_e": 5.35, "shift_against_O_pm_per_MV_per_cm": 1.23, "shift_against_O_pm_per_percent_of_strain": -0.93}, "O": {"coordination": 3.4, "bond_A": 2.149, "bader_charge_e": -1.35, "mean_born_charge_e": -2.68}}, "largest_shear_stress_that_the_held_shape_leaves_GPa": 0.8, "anions'_mean_polar_shift_A": 0.259, "vacancies'_and_guest_anions'_sites": [{"what": "anion vacancy", "bonded_sites": ["Zr", "Zr", "Zr"], "nearest_dopant_A": 4.4}], "effective_polar_frequency_per_cm": 285, "ions'_part_of_the_permittivity_33": {"linear": 28.0, "between fields of ±1 MV/cm": 28.4}, "with_the_ions_clamped": {"e33_C_per_m2": 0.6, "C33_GPa": 421}, "ions'_part_of_e33_C_per_m2": {"linear": -1.8, "between strains of ±0.5%": -1.81}}}, "tetragonal (P4₂/nmc)": {"mean_static_permittivity": {"r²SCAN+rVV10": 41.8, "r²SCAN": 48.1, "PBEsol": 44.0, "LDA": 36.0, "HSE06": 45.0}, "static_permittivity's_principal_values": {"r²SCAN+rVV10": [21.3, 51.6, 52.6], "r²SCAN": [21.1, 60.3, 62.9], "PBEsol": [23.2, 52.8, 56.0], "LDA": [24.4, 39.0, 44.6], "HSE06": [21.4, 56.0, 57.6]}, "mean_optical_permittivity": {"r²SCAN+rVV10": 5.06, "r²SCAN": 5.03, "PBEsol": 5.52, "LDA": 5.53, "HSE06": 4.69}, "Hill_bulk_and_shear_moduli_GPa": {"r²SCAN+rVV10": [193, 76]}, "gap_eV": {"r²SCAN+rVV10": 4.52, "r²SCAN": 4.53, "PBEsol": 3.96, "LDA": 3.92, "HSE06": 5.68}, "lattice_constants_A": {"r²SCAN+rVV10": [5.189, 5.104, 5.113], "r²SCAN": [5.214, 5.115, 5.124], "PBEsol": [5.165, 5.09, 5.101], "LDA": [5.1, 5.051, 5.064], "HSE06": [5.189, 5.098, 5.107]}, "share_of_Hf_and_Zr_with_eight_bonds_of_those_that_vacancies_allow": {"r²SCAN+rVV10": 0.99, "r²SCAN": 0.99, "PBEsol": 0.99, "LDA": 0.99, "HSE06": 0.99}, "what_explains_them_in_r²SCAN+rVV10": {"volume_per_cation_site_A3": 33.85, "density_g_per_cm3": 6.206, "by_element": {"Eu": {"coordination": 7.8, "bond_A": 2.352, "bader_charge_e": 2.23, "mean_born_charge_e": 4.09, "shift_against_O_pm_per_MV_per_cm": 1.52}, "Zr": {"coordination": 6.7, "bond_A": 2.158, "bader_charge_e": 2.69, "mean_born_charge_e": 5.43, "shift_against_O_pm_per_MV_per_cm": 1.86}, "O": {"coordination": 3.4, "bond_A": 2.168, "bader_charge_e": -1.35, "mean_born_charge_e": -2.71}}, "largest_shear_stress_that_the_held_shape_leaves_GPa": 0.5, "anions'_mean_tetragonal_shift_along_a_b_c_A": [0.22, 0.0, 0.06], "vacancies'_and_guest_anions'_sites": [{"what": "anion vacancy", "bonded_sites": ["Zr", "Zr", "Zr", "Zr"], "nearest_dopant_A": 4.0}], "effective_polar_frequency_per_cm": 223, "ions'_part_of_the_permittivity_33": {"linear": 46.4, "between fields of ±1 MV/cm": 46.7}}}, "monoclinic (P2₁/c)": {"mean_static_permittivity": {"r²SCAN+rVV10": 19.5, "r²SCAN": 20.0, "PBEsol": 20.4, "LDA": 19.2, "HSE06": 19.2}, "static_permittivity's_principal_values": {"r²SCAN+rVV10": [16.4, 20.2, 22.0], "r²SCAN": [16.9, 20.6, 22.4], "PBEsol": [17.2, 21.0, 23.0], "LDA": [16.2, 19.8, 21.7], "HSE06": [16.6, 19.7, 21.4]}, "mean_optical_permittivity": {"r²SCAN+rVV10": 4.8, "r²SCAN": 4.77, "PBEsol": 5.21, "LDA": 5.2, "HSE06": 4.44}, "Hill_bulk_and_shear_moduli_GPa": {"r²SCAN+rVV10": [178, 85]}, "gap_eV": {"r²SCAN+rVV10": 4.11, "r²SCAN": 4.15, "PBEsol": 3.65, "LDA": 3.62, "HSE06": 5.3}, "lattice_constants_A": {"r²SCAN+rVV10": [5.334, 5.175, 5.235], "r²SCAN": [5.364, 5.195, 5.234], "PBEsol": [5.33, 5.17, 5.219], "LDA": [5.277, 5.128, 5.187], "HSE06": [5.353, 5.189, 5.21]}, "what_explains_them_in_r²SCAN+rVV10": {"angles_deg": [90.0, 90.0, 99.1], "volume_per_cation_site_A3": 35.68, "density_g_per_cm3": 5.889, "by_element": {"Eu": {"coordination": 6.8, "bond_A": 2.308, "bader_charge_e": 2.21, "mean_born_charge_e": 4.0, "shift_against_O_pm_per_MV_per_cm": 0.56}, "Zr": {"coordination": 6.6, "bond_A": 2.139, "bader_charge_e": 2.68, "mean_born_charge_e": 5.27, "shift_against_O_pm_per_MV_per_cm": 0.58}, "O": {"coordination": 3.4, "bond_A": 2.146, "bader_charge_e": -1.35, "mean_born_charge_e": -2.64}}, "largest_shear_stress_that_the_held_shape_leaves_GPa": 0.4, "vacancies'_and_guest_anions'_sites": [{"what": "anion vacancy", "bonded_sites": ["Zr", "Zr", "Zr"], "nearest_dopant_A": 3.6}], "effective_polar_frequency_per_cm": 343, "ions'_part_of_the_permittivity_33": {"linear": 15.4, "between fields of ±1 MV/cm": 15.4}}}}, "changes": {"from": "ZrO2, stress-free", "the polar phase's mean static permittivity": {"r²SCAN+rVV10": 2.2, "r²SCAN": 1.8, "PBEsol": 1.7, "LDA": 4.9, "HSE06": 1.7, "methods_agree_on_the_sign": "yes"}, "the polar phase's e33, in C/m²": {"r²SCAN+rVV10": 0.46, "r²SCAN": 0.49, "PBEsol": 0.45, "LDA": 0.64, "HSE06": 0.58, "methods_agree_on_the_sign": "yes"}, "the polar phase's d33 with its plane clamped, in pm/V": {"r²SCAN+rVV10": 1.22, "r²SCAN": 1.26, "PBEsol": 1.21, "LDA": 1.73, "HSE06": 1.44, "methods_agree_on_the_sign": "yes"}, "the tetragonal phase's mean static permittivity": {"r²SCAN+rVV10": -6.9, "r²SCAN": -8.7, "PBEsol": -7.5, "LDA": -4.2, "HSE06": -7.3, "methods_agree_on_the_sign": "yes"}, "the monoclinic phase's mean static permittivity": {"r²SCAN+rVV10": -0.3, "r²SCAN": -0.1, "PBEsol": -0.2, "LDA": -0.3, "HSE06": 0.0, "methods_agree_on_the_sign": "too close to tell"}}, "r²SCAN+rVV10_structure_of_the_polar_phase": {"cell_A": [[10.556, 0.0, 0.0], [0.0, 10.18, 0.0], [0.0, 0.0, 10.254]], "fractional_positions": {"Eu": "0.9938 0.9927 0.9887; 0.7628 0.4948 0.7506", "Zr": "0.9828 0.9952 0.4964; 0.9981 0.7613 0.7368; 0.0140 0.7588 0.2470; 0.9882 0.4925 0.0031; 0.9855 0.4899 0.4983; 0.0141 0.2586 0.7483; 0.0147 0.2607 0.2490; 0.7595 0.9948 0.7449; 0.7673 0.9929 0.2474; 0.7318 0.7621 0.0034; 0.7326 0.7604 0.4977; 0.7655 0.4933 0.2482; 0.7363 0.2606 0.0023; 0.7332 0.2572 0.4960; 0.4853 0.9963 0.0024; 0.4829 0.9893 0.5027; 0.5130 0.7606 0.7569; 0.5157 0.7577 0.2540; 0.4847 0.4935 0.0024; 0.4880 0.4903 0.5007; 0.5177 0.2532 0.7522; 0.5153 0.2581 0.2498; 0.2636 0.9867 0.7504; 0.2665 0.9927 0.2548; 0.2469 0.7613 0.0151; 0.2336 0.7568 0.5017; 0.2726 0.4731 0.7411; 0.2659 0.4923 0.2562; 0.2344 0.2603 0.0051; 0.2337 0.2522 0.4967", "O": "0.8537 0.8519 0.8636; 0.8782 0.8608 0.6164; 0.8647 0.8570 0.3718; 0.8811 0.8509 0.1251; 0.9539 0.5954 0.8283; 0.8329 0.6044 0.5652; 0.9357 0.5909 0.3178; 0.8190 0.5915 0.0674; 0.8775 0.3464 0.8800; 0.8888 0.3525 0.6176; 0.8631 0.3604 0.3739; 0.8843 0.3607 0.1276; 0.9302 0.0860 0.7930; 0.8104 0.0878 0.5596; 0.9333 0.0929 0.3188; 0.8135 0.0960 0.0739; 0.6119 0.9008 0.8754; 0.6284 0.8882 0.6263; 0.6137 0.8934 0.3763; 0.6329 0.8956 0.1263; 0.6585 0.6603 0.8415; 0.5744 0.6493 0.5853; 0.6822 0.6584 0.3253; 0.5673 0.6571 0.0819; 0.6069 0.3891 0.8788; 0.6283 0.3831 0.6180; 0.6146 0.3940 0.3711; 0.6350 0.3953 0.1247; 0.6838 0.1610 0.8227; 0.5669 0.1509 0.5750; 0.6809 0.1595 0.3184; 0.5653 0.1623 0.0714; 0.3662 0.8611 0.8809; 0.3795 0.8526 0.6273; 0.3640 0.8563 0.3772; 0.3885 0.8598 0.1290; 0.3939 0.6068 0.8362; 0.3226 0.5892 0.5755; 0.4330 0.5935 0.3295; 0.3217 0.5945 0.0851; 0.3678 0.3521 0.8724; 0.3831 0.3525 0.6257; 0.3659 0.3559 0.3759; 0.3857 0.3598 0.1246; 0.4286 0.0902 0.8212; 0.3149 0.0880 0.5753; 0.4319 0.0926 0.3267; 0.3178 0.0934 0.0768; 0.1280 0.8435 0.8635; 0.1285 0.8943 0.6213; 0.1138 0.8913 0.3742; 0.1446 0.8894 0.1285; 0.0820 0.6473 0.5904; 0.1809 0.6560 0.3299; 0.0766 0.6582 0.0708; 0.1258 0.3992 0.8724; 0.1358 0.3859 0.6222; 0.1159 0.3918 0.3749; 0.1376 0.4006 0.1266; 0.1719 0.1430 0.8350; 0.0673 0.1582 0.5679; 0.1820 0.1574 0.3232; 0.0714 0.1737 0.0780"}}, "run_times": ["one phase's search with PET-MAD, and its r²SCAN+rVV10 relaxations in our DFT code, 6 runs (95 atoms): 663 to 3,488 s each on 8 vCPUs (AMD EPYC, Intel Xeon).", "r²SCAN+rVV10 relaxations and responses to fields and strains, for 3 phases, in our DFT code (95 atoms): 3,149 s on 16 vCPUs (Intel Xeon).", "the phases relaxed again in r²SCAN, in our DFT code, with steps from PET-MAD (95 atoms): 135 s on 8 vCPUs (AMD EPYC).", "r²SCAN relaxations and responses to fields and strains, for 3 phases, in our DFT code (95 atoms): 2,880 s on 16 vCPUs (AMD EPYC).", "the phases relaxed again in PBEsol, in our DFT code, with steps from PET-MAD (95 atoms): 184 s on 8 vCPUs (Intel Xeon).", "PBEsol relaxations and responses to fields and strains, for 3 phases, in our DFT code (95 atoms): 2,601 s on 16 vCPUs (AMD EPYC).", "the phases relaxed again in LDA, in our DFT code, with steps from PET-MAD (95 atoms): 120 s on 8 vCPUs (AMD EPYC).", "LDA relaxations and responses to fields and strains, for 3 phases, in our DFT code (95 atoms): 2,910 s on 16 vCPUs (Intel Xeon).", "HSE06 relaxations and responses to fields and strains, for 3 phases, in our DFT code (95 atoms): 376 s on one H100."]}